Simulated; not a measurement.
{"formula": "Cs3V2Br9", "space_group": "P6_3/mmc", "property": "electric field gradients and quadrupole couplings", "method": {"name": "r²SCAN+U+rVV10 (U = 1 eV on V)", "program": "dft", "known_error": "In our tests on 74 crystals, none a known magnet or with a U, 83 quadrupole couplings lay typically 10% from the measured ones, but small ones can be far off, and in four salts with nearly degenerate d orbitals Fe's Mössbauer splittings were mostly 1.6 to 3 times too large."}, "notes": ["The gradients are for atoms at rest. Vzz is the tensor's principal value of largest size. A coupling is the size of eQVzz/h, for the isotope's tabulated quadrupole moment Q (Stone, IAEA, INDC(NDS)-0833, 2021). A site's number counts its element's sites in the structure's order.", "The gradients are those of the magnetic state, whose order, uneven filling of the orbitals or slight distortion can give a site a gradient or an asymmetry that the structure's symmetry forbids. Where it makes a site's atoms differ, the largest is given. An NQR line leaves out the hyperfine field of that order, which would split it.", "The remaining notes are on the crystal's structure and ground state.", "In our tests on five chlorides and bromides, the gap in r²SCAN with a U was up to 1.5 eV too narrow.", "r²SCAN+U+rVV10 can choose the wrong magnetic order, or give one to a crystal that really has none."], "caution": "The crystal's structure or ground state is in some doubt; see the notes after the results.", "structure": {"cell": {"a": 7.525, "c": 18.605}, "sites": [["Cs", "2b", 0, 0, 0.25], ["Cs", "4f", "1/3", "2/3", 0.0784], ["V", "4f", "1/3", "2/3", 0.6571], ["Br", "6h", 0.511, 0.022, 0.25], ["Br", "12k", 0.1718, 0.3436, 0.5882]], "relaxed_in": "r²SCAN+U+rVV10 (U = 1 eV on V)", "starting_structure": "a guess, made by putting other elements into another crystal's structure, and relaxing or resizing it with learned potentials"}, "values": {"sites": {"Cs1": {"Vzz_1e21_V_per_m2": -1.48, "asymmetry": 0.0, "isotope": "133Cs", "quadrupole_coupling_size_MHz": 0.122, "highest_NQR_line_MHz": 0.026}, "Cs2": {"Vzz_1e21_V_per_m2": 3.62, "asymmetry": 0.0, "isotope": "133Cs", "quadrupole_coupling_size_MHz": 0.3, "highest_NQR_line_MHz": 0.064}, "V": {"Vzz_1e21_V_per_m2": 7.0, "asymmetry": 0.0, "isotope": "51V", "quadrupole_coupling_size_MHz": 8.8, "highest_NQR_line_MHz": 1.88}, "Br1": {"Vzz_1e21_V_per_m2": -20.0, "asymmetry": 0.36, "Vzz_axis": "at right angles to c", "isotope": "79Br", "quadrupole_coupling_size_MHz": 149, "highest_NQR_line_MHz": 76.2}, "Br2": {"Vzz_1e21_V_per_m2": 19.5, "asymmetry": 0.31, "Vzz_axis": "towards a neighbouring V", "isotope": "79Br", "quadrupole_coupling_size_MHz": 146, "highest_NQR_line_MHz": 74.0}}}, "ground_state": {"method": "r²SCAN+U+rVV10", "program": "dft", "energy_above_hull_meV_per_atom": 0, "magnetic_order": "ferromagnetic", "kind_of_order_is_decided_in_this_method": false}, "notes_on_the_results": {"notes": ["By Löwdin's projections, Br1's p orbital along the axis of Vzz holds 1.88 electrons, and the two across it 1.76 each on average; Br2's p orbital along the axis of Vzz holds 1.68 electrons, and the two across it 1.84 each on average. These counts move charge from anions to cations, so they compare only between sites with like neighbours, and to about 0.03 electron. In our tests an imbalance of under 0.2 electron followed the gradient poorly.", "The remaining notes are on the crystal's structure and ground state.", "The magnetic order is undecided, since the lowest states are too close to rank with confidence.", "The gap depends on the order: in r²SCAN+U+rVV10 and on the same k-points, another state, with opposed spins and no net moment, has a gap that is 0.17 eV wider.", "The electrons with a U may settle in several states, and this is the lowest that a search found in this cell."]}, "run_times": {"this_property": ["r²SCAN+U+rVV10 single point with electric field gradients (28 atoms, 72 k-points, spin-polarised): 43 s on 16 vCPUs (AMD EPYC).", "r²SCAN+U+rVV10 single point (28 atoms, 72 k-points, spin-polarised): 95 s on 16 vCPUs (Intel Xeon).", "Together these used 37 vCPU-minutes."]}}